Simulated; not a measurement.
{"material": "Os(0001) on Co-ended CoSi(111) (FeSi structure)", "family": "metal films on silicides and a germanide", "design": {"metal": "Os(0001)", "substrate": "CoSi(111):Co"}, "interface": "Os(0001) on Co-ended CoSi(111) (FeSi structure)", "metal_structure": "hcp", "model": "A clean film on a clean face, at 0 K. It is strained to a common cell with at least six of its atoms to a layer, and never to a smaller one or a multiple of that, even where the two lattices match, so it usually meets the face at many different sites. The work of adhesion is the work to part them, or twice the metal's surface energy if that is less. The contact angle follows from it by the Young–Dupré equation.", "method": "r²SCAN+rVV10 with PAW at 450 eV, in the DFT code. The learned potential PET-MAD searched for the face's reconstruction and the film's placing, and DFT relaxed the lowest that it found, with the ceramic's lower half held and the film's outer layers rigid. There is no dipole correction. Each material's crystal and surface energy, and an insulator's band edges, were calculated once beforehand, and aren't among this design's timed runs.", "check_against_measurements": {"summary": "No measurement of wetting was found for these crystals, so the values are unchecked. On insulating oxides and halides, the same method's changes were 0.73 J/m² off, against 0.84 for predicting none.", "properties": {}}, "warnings": ["This face's ending names its highest atoms, or an ionic crystal's highest cation, which needn't make up its whole outer plane."], "work_of_adhesion_J_per_m2": 4.09, "work_to_part_J_per_m2": 4.09, "work_to_part_before_sides_relax_J_per_m2": 4.65, "work_to_part_by_PET_MAD_J_per_m2": 3.23, "given_back_as_sides_relax_J_per_m2": {"film": 0.3, "ceramic": 0.26}, "contact_angle_degrees": 83, "metal_surface_energy_J_per_m2": 3.64, "ceramic_surface_energy_mean_of_both_faces_J_per_m2": 2.83, "first_layer_above_highest_ceramic_atom_angstrom": 1.85, "first_layer_to_nearest_ceramic_atom": {"Os–Co": {"least_angstrom": 2.29, "mean_angstrom": 2.82, "film_atoms": 16, "film_atoms_near_the_least": 6, "near_means_within_angstrom": 0.35}, "Os–Si": {"least_angstrom": 2.39, "mean_angstrom": 2.57, "film_atoms": 16, "film_atoms_near_the_least": 15, "near_means_within_angstrom": 0.35}}, "in_the_top_angstrom_of_a_cell_of_the_bare_face": "1 Co and 3 Si", "area_angstrom2": 99.5, "film_principal_strains": [-0.0186, -0.0186], "angle_as_laid_between_film_shortest_in_plane_bond_and_face_shortest_repeat_degrees": 30.0, "k_mesh": [3, 3, 1], "crystals": ["CoSi is indexed in P213, with a = 4.376 Å, as DFT relaxed it. It started from the Crystallography Open Database's entry 1010036, which PET-MAD relaxed first."], "structure_relaxed_by_PET_MAD": {"cell_angstrom": [[-9.282, -5.359, 0.0], [0.0, -10.718, 0.0], [0.0, 0.0, 28.883]], "elements": ["Co", "Co", "Co", "Si", "Si", "Si", "Si", "Si", "Si", "Si", "Si", "Si", "Co", "Co", "Co", "Co", "Co", "Co", "Co", "Co", "Co", "Si", "Si", "Si", "Co", "Co", "Co", "Si", "Si", "Si", "Si", "Si", "Si", "Si", "Si", "Si", "Co", "Co", "Co", "Co", "Co", "Co", "Co", "Co", "Co", "Si", "Si", "Si", "Co", "Co", "Co", "Si", "Si", "Si", "Si", "Si", "Si", "Si", "Si", "Si", "Co", "Co", "Co", "Co", "Co", "Co", "Co", "Co", "Co", "Si", "Si", "Si", "Co", "Co", "Co", "Si", "Si", "Si", "Si", "Si", "Si", "Si", "Si", "Si", "Co", "Co", "Co", "Co", "Co", "Co", "Co", "Co", "Co", "Si", "Si", "Si", "Os", "Os", "Os", "Os", "Os", "Os", "Os", "Os", "Os", "Os", "Os", "Os", "Os", "Os", "Os", "Os", "Os", "Os", "Os", "Os", "Os", "Os", "Os", "Os", "Os", "Os", "Os", "Os", "Os", "Os", "Os", "Os", "Os", "Os", "Os", "Os", "Os", "Os", "Os", "Os", "Os", "Os", "Os", "Os", "Os", "Os", "Os", "Os", "Os", "Os", "Os", "Os", "Os", "Os", "Os", "Os", "Os", "Os", "Os", "Os", "Os", "Os", "Os", "Os"], "positions_angstrom": [[-0.119, -3.484, 15.013], [-6.203, -14.443, 15.013], [-2.949, -8.875, 15.014], [-2.639, -11.108, 14.701], [-8.7, -10.96, 14.702], [-5.435, -5.774, 14.664], [-2.275, -3.122, 14.663], [-8.292, -13.595, 14.7], [-5.134, -8.422, 14.701], [-4.718, -12.777, 14.703], [-1.558, -7.187, 14.663], [-7.622, -7.458, 14.699], [-0.71, -1.313, 13.991], [-6.821, -12.091, 13.926], [-3.71, -6.788, 13.801], [-7.052, -9.483, 13.926], [-4.016, -4.11, 13.802], [-0.77, -9.448, 13.996], [-1.545, -5.186, 13.803], [-7.784, -5.327, 13.993], [-4.676, -10.586, 13.926], [0.01, -3.556, 12.915], [-6.203, -14.29, 12.915], [-3.083, -8.945, 12.915], [-3.115, -12.498, 12.816], [0.021, -7.131, 12.816], [-6.181, -7.172, 12.817], [-2.516, -3.896, 12.08], [-8.702, -14.645, 12.166], [-5.604, -9.284, 12.132], [-5.234, -11.94, 12.131], [-2.112, -6.59, 12.079], [-8.328, -6.576, 12.165], [-1.528, -10.935, 12.165], [-7.72, -10.932, 12.133], [-4.648, -5.594, 12.081], [-0.649, -4.992, 11.291], [-6.862, -5.0, 11.313], [-3.75, -10.357, 11.307], [-0.897, -2.274, 11.311], [-7.092, -13.009, 11.306], [-3.996, -7.658, 11.29], [-7.718, -8.79, 11.307], [-4.632, -3.429, 11.291], [-1.519, -8.805, 11.312], [-3.09, -1.778, 10.489], [0.006, -7.151, 10.49], [-6.195, -7.145, 10.49], [-6.188, -10.718, 10.261], [-3.094, -5.359, 10.261], [0.0, 0.0, 10.261], [-8.698, -7.464, 9.543], [-5.604, -12.823, 9.543], [-2.51, -7.464, 9.543], [-8.303, -10.171, 9.544], [-5.209, -4.812, 9.544], [-2.115, -10.171, 9.544], [-1.563, -3.802, 9.543], [-7.751, -14.52, 9.543], [-4.657, -9.161, 9.543], [-3.764, -3.172, 8.772], [-0.67, -8.531, 8.772], [-6.858, -8.531, 8.772], [-3.959, -11.231, 8.772], [-0.865, -5.872, 8.772], [-7.053, -5.872, 8.772], [-1.558, -1.675, 8.772], [-7.746, -12.393, 8.772], [-4.652, -7.034, 8.772], [-6.188, -10.718, 8.02], [-3.094, -5.359, 8.02], [-9.282, -5.359, 8.02], [-9.282, -8.932, 7.8], [-6.188, -3.573, 7.8], [-3.094, -8.932, 7.8], [-2.543, -11.051, 6.868], [-8.731, -11.051, 6.868], [-5.637, -5.692, 6.868], [-2.11, -2.99, 6.869], [-8.298, -13.708, 6.869], [-5.204, -8.349, 6.869], [-4.628, -12.755, 6.868], [-1.534, -7.396, 6.868], [-7.722, -7.396, 6.868], [-0.607, -1.396, 6.369], [-6.795, -12.114, 6.369], [-3.701, -6.755, 6.369], [-7.093, -9.494, 6.369], [-3.999, -4.135, 6.369], [-0.905, -9.494, 6.369], [-1.581, -5.187, 6.368], [-7.769, -5.187, 6.368], [-4.675, -10.546, 6.368], [-9.282, -8.932, 5.5], [-6.188, -3.573, 5.5], [-3.093, -8.932, 5.5], [-6.185, -10.721, 16.903], [-6.196, -8.017, 16.856], [-6.21, -5.383, 16.923], [-6.19, -13.295, 17.009], [-3.951, -9.438, 17.008], [-3.846, -6.74, 16.688], [-3.904, -4.014, 16.685], [-3.835, -12.06, 16.858], [-1.51, -8.05, 16.923], [-1.516, -5.327, 16.685], [-1.551, -2.647, 16.923], [-1.524, -10.668, 16.784], [-8.518, -12.086, 16.857], [-8.409, -9.426, 17.006], [-8.558, -6.712, 16.782], [-8.467, -14.782, 16.781], [-5.375, -12.023, 19.074], [-5.456, -9.368, 19.074], [-5.378, -6.704, 18.995], [-5.394, -4.023, 19.01], [-3.063, -10.727, 19.042], [-3.093, -8.026, 19.01], [-3.087, -5.36, 18.884], [-3.106, -2.705, 18.997], [-0.742, -9.385, 19.043], [-0.778, -6.672, 18.996], [-0.776, -4.031, 19.01], [-0.776, -1.316, 19.043], [-7.748, -13.415, 19.042], [-7.716, -10.765, 19.073], [-7.733, -8.014, 19.041], [-7.747, -5.379, 19.043], [-6.183, -10.719, 21.228], [-6.183, -8.039, 21.228], [-6.183, -5.36, 21.228], [-6.183, -13.398, 21.228], [-3.862, -9.379, 21.228], [-3.862, -6.699, 21.228], [-3.862, -4.02, 21.228], [-3.862, -12.058, 21.228], [-1.542, -8.039, 21.228], [-1.542, -5.36, 21.228], [-1.542, -2.68, 21.228], [-1.542, -10.719, 21.228], [-8.504, -12.058, 21.228], [-8.504, -9.379, 21.228], [-8.504, -6.699, 21.228], [-8.504, -14.738, 21.228], [-5.409, -12.058, 23.383], [-5.409, -9.379, 23.383], [-5.409, -6.699, 23.383], [-5.409, -4.02, 23.383], [-3.089, -10.719, 23.383], [-3.089, -8.039, 23.383], [-3.089, -5.36, 23.383], [-3.089, -2.68, 23.383], [-0.768, -9.379, 23.383], [-0.768, -6.699, 23.383], [-0.768, -4.02, 23.383], [-0.768, -1.34, 23.383], [-7.73, -13.398, 23.383], [-7.73, -10.719, 23.383], [-7.73, -8.039, 23.383], [-7.73, -5.36, 23.383]]}, "structure_relaxed_by_DFT": {"cell_angstrom": [[-9.282, -5.359, 0.0], [0.0, -10.718, 0.0], [0.0, 0.0, 28.883]], "elements": ["Co", "Co", "Co", "Si", "Si", "Si", "Si", "Si", "Si", "Si", "Si", "Si", "Co", "Co", "Co", "Co", "Co", "Co", "Co", "Co", "Co", "Si", "Si", "Si", "Co", "Co", "Co", "Si", "Si", "Si", "Si", "Si", "Si", "Si", "Si", "Si", "Co", "Co", "Co", "Co", "Co", "Co", "Co", "Co", "Co", "Si", "Si", "Si", "Co", "Co", "Co", "Si", "Si", "Si", "Si", "Si", "Si", "Si", "Si", "Si", "Co", "Co", "Co", "Co", "Co", "Co", "Co", "Co", "Co", "Si", "Si", "Si", "Co", "Co", "Co", "Si", "Si", "Si", "Si", "Si", "Si", "Si", "Si", "Si", "Co", "Co", "Co", "Co", "Co", "Co", "Co", "Co", "Co", "Si", "Si", "Si", "Os", "Os", "Os", "Os", "Os", "Os", "Os", "Os", "Os", "Os", "Os", "Os", "Os", "Os", "Os", "Os", "Os", "Os", "Os", "Os", "Os", "Os", "Os", "Os", "Os", "Os", "Os", "Os", "Os", "Os", "Os", "Os", "Os", "Os", "Os", "Os", "Os", "Os", "Os", "Os", "Os", "Os", "Os", "Os", "Os", "Os", "Os", "Os", "Os", "Os", "Os", "Os", "Os", "Os", "Os", "Os", "Os", "Os", "Os", "Os", "Os", "Os", "Os", "Os"], "positions_angstrom": [[-0.112, -3.467, 14.979], [-6.222, -14.443, 14.979], [-2.943, -8.885, 14.978], [-2.646, -11.125, 14.685], [-8.707, -10.957, 14.723], [-5.415, -5.761, 14.672], [-2.279, -3.145, 14.672], [-8.31, -13.58, 14.684], [-5.132, -8.416, 14.722], [-4.72, -12.781, 14.724], [-1.583, -7.169, 14.671], [-7.602, -7.448, 14.685], [-0.702, -1.311, 13.952], [-6.798, -12.084, 13.936], [-3.702, -6.799, 13.793], [-7.064, -9.506, 13.936], [-4.035, -4.11, 13.793], [-0.782, -9.453, 13.951], [-1.54, -5.166, 13.793], [-7.793, -5.312, 13.95], [-4.698, -10.564, 13.936], [0.001, -3.548, 12.885], [-6.208, -14.303, 12.885], [-3.072, -8.944, 12.885], [-3.123, -12.49, 12.842], [0.028, -7.125, 12.842], [-6.183, -7.178, 12.842], [-2.524, -3.889, 12.068], [-8.702, -14.638, 12.138], [-5.606, -9.283, 12.131], [-5.235, -11.939, 12.131], [-2.105, -6.587, 12.068], [-8.325, -6.58, 12.138], [-1.534, -10.935, 12.138], [-7.721, -10.932, 12.131], [-4.651, -5.601, 12.068], [-0.647, -4.997, 11.282], [-6.854, -5.014, 11.288], [-3.746, -10.363, 11.302], [-0.914, -2.274, 11.288], [-7.101, -13.01, 11.302], [-4.003, -7.658, 11.282], [-7.715, -8.781, 11.302], [-4.63, -3.421, 11.282], [-1.511, -8.788, 11.288], [-3.093, -1.777, 10.504], [0.008, -7.151, 10.504], [-6.196, -7.149, 10.504], [-6.188, -10.718, 10.261], [-3.094, -5.359, 10.261], [0.0, 0.0, 10.261], [-8.698, -7.464, 9.543], [-5.604, -12.823, 9.543], [-2.51, -7.464, 9.543], [-8.303, -10.171, 9.544], [-5.209, -4.812, 9.544], [-2.115, -10.171, 9.544], [-1.563, -3.802, 9.543], [-7.751, -14.52, 9.543], [-4.657, -9.161, 9.543], [-3.764, -3.172, 8.772], [-0.67, -8.531, 8.772], [-6.858, -8.531, 8.772], [-3.959, -11.231, 8.772], [-0.865, -5.872, 8.772], [-7.053, -5.872, 8.772], [-1.558, -1.675, 8.772], [-7.746, -12.393, 8.772], [-4.652, -7.034, 8.772], [-6.188, -10.718, 8.02], [-3.094, -5.359, 8.02], [-9.282, -5.359, 8.02], [-9.282, -8.932, 7.8], [-6.188, -3.573, 7.8], [-3.094, -8.932, 7.8], [-2.543, -11.051, 6.868], [-8.731, -11.051, 6.868], [-5.637, -5.692, 6.868], [-2.11, -2.99, 6.869], [-8.298, -13.708, 6.869], [-5.204, -8.349, 6.869], [-4.628, -12.755, 6.868], [-1.534, -7.396, 6.868], [-7.722, -7.396, 6.868], [-0.607, -1.396, 6.369], [-6.795, -12.114, 6.369], [-3.701, -6.755, 6.369], [-7.093, -9.494, 6.369], [-3.999, -4.135, 6.369], [-0.905, -9.494, 6.369], [-1.581, -5.187, 6.368], [-7.769, -5.187, 6.368], [-4.675, -10.546, 6.368], [-9.282, -8.932, 5.5], [-6.188, -3.573, 5.5], [-3.093, -8.932, 5.5], [-6.183, -10.718, 16.816], [-6.2, -8.032, 16.857], [-6.208, -5.359, 16.904], [-6.183, -13.307, 16.97], [-3.941, -9.424, 16.97], [-3.862, -6.729, 16.649], [-3.89, -4.005, 16.649], [-3.849, -12.046, 16.857], [-1.529, -8.059, 16.902], [-1.516, -5.342, 16.648], [-1.531, -2.657, 16.903], [-1.529, -10.667, 16.744], [-8.5, -12.075, 16.856], [-8.425, -9.423, 16.969], [-8.554, -6.712, 16.745], [-8.466, -14.773, 16.744], [-5.397, -12.033, 19.044], [-5.437, -9.379, 19.044], [-5.395, -6.701, 18.98], [-5.395, -4.024, 18.997], [-3.071, -10.717, 19.025], [-3.092, -8.023, 18.996], [-3.089, -5.359, 18.889], [-3.099, -2.691, 18.98], [-0.751, -9.383, 19.021], [-0.774, -6.684, 18.98], [-0.78, -4.029, 18.996], [-0.773, -1.322, 19.021], [-7.739, -13.413, 19.025], [-7.716, -10.741, 19.044], [-7.74, -8.023, 19.025], [-7.744, -5.372, 19.021], [-6.183, -10.718, 21.164], [-6.183, -8.038, 21.164], [-6.183, -5.359, 21.164], [-6.183, -13.398, 21.164], [-3.863, -9.378, 21.164], [-3.863, -6.699, 21.164], [-3.863, -4.019, 21.164], [-3.863, -12.058, 21.164], [-1.542, -8.038, 21.164], [-1.542, -5.359, 21.164], [-1.542, -2.679, 21.164], [-1.542, -10.718, 21.164], [-8.504, -12.058, 21.164], [-8.504, -9.378, 21.164], [-8.504, -6.699, 21.164], [-8.504, -14.737, 21.164], [-5.41, -12.058, 23.32], [-5.41, -9.378, 23.32], [-5.41, -6.699, 23.32], [-5.41, -4.019, 23.32], [-3.089, -10.718, 23.32], [-3.089, -8.039, 23.32], [-3.089, -5.359, 23.32], [-3.089, -2.679, 23.32], [-0.769, -9.378, 23.32], [-0.769, -6.699, 23.32], [-0.769, -4.019, 23.32], [-0.769, -1.34, 23.32], [-7.73, -13.398, 23.32], [-7.73, -10.718, 23.32], [-7.73, -8.039, 23.32], [-7.73, -5.359, 23.32]]}, "run_times": ["search of a film's placings with PET-MAD (160 atoms): 138 s on 16 vCPUs (AMD EPYC).", "r²SCAN+rVV10 relaxation of a slab, 5 runs (64 to 160 atoms): 92 to 1,005 s each on 16 vCPUs (AMD EPYC, Intel Xeon)."]}